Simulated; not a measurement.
{"formula": "NaNb3O8", "space_group": "Ibam", "property": "orbital make-up of the electronic states", "method": {"name": "r²SCAN, with Löwdin's projections of the states", "program": "our DFT code", "known_error": "In our tests on 61 crystals, our DFT code and VASP agreed within 0.05 eV on a centre and 1 point on a share nine times in ten, but another choice of orbitals often changes a share by 10 to 60% of itself, and typically moves a centre by 0.1 eV, or by 0.3 for an early metal's d and 0.7 for a metal's p."}, "notes": ["Our DFT code projects the states on free atoms' orbitals, made orthogonal by Löwdin's method, and our own script averages over energy, so counts and shares are approximate.", "A shell's centre is the mean energy of the middle 80% of its filled states, over all its element's atoms, and its marks are the means around their 10% and 90% points. Its count includes its share of the bonds, so a formally empty shell has one too.", "What a shell has below the lowest energy that is counted, as in the 2s bands of N, O and F, is left out, so its count can be short.", "Energies are from the valence-band top, and states are counted down to −12 eV. A shell may have gaps between its marks, so its centre is a mean and needn't be a level. Weight in a distant band can pull a mark far out, and the centre too.", "The shares of the highest filled and the lowest empty state are means over any states that are degenerate with them. Those within 0.3 eV can differ, since a flatter band nearby can outweigh that state.", "The rest of the states lies in shells that aren't named, such as most elements' outer s, or in no orbital, as between the atoms. Most metals' empty p shells aren't projected on, so their neighbours' counts and shares take in part of that weight.", "The remaining notes are on the crystal's structure and ground state.", "A real form can lie above another if it is made at high pressure or temperature. DFT can also misrank two forms, as r²SCAN puts rutile above anatase, and hcp Co above bcc.", "The gap in r²SCAN is typically 20 to 30% too narrow, by our tests."], "values": {"filled_shells": {"Nb 4d": {"electrons_per_atom": 2.5, "centre_eV": -3.75, "lower_mark_eV": -5.5, "upper_mark_eV": -1.6}, "O 2p": {"electrons_per_atom": 4.9, "centre_eV": -2.42, "lower_mark_eV": -5.0, "upper_mark_eV": -0.6}}, "shares_within_0.3_eV_of_the_valence_band_top_percent": {"O 2p": 95, "Nb 4d": 2, "the rest": 2}, "shares_within_0.3_eV_of_the_conduction_band_bottom_percent": {"Nb 4d": 88, "O 2p": 10, "the rest": 2}, "shares_of_the_highest_filled_state_percent": {"O 2p": 94, "Nb 4d": 3, "the rest": 3}, "shares_of_the_lowest_empty_state_percent": {"Nb 4d": 91, "O 2p": 7, "the rest": 2}}, "structure": {"cell": {"a": 7.35, "b": 10.272, "c": 7.089}, "sites": [["Na", "4a", 0, 0, 0.25], ["Nb", "4b", 0.5, 0, 0.25], ["Nb", "8j", 0.2467, 0.2371, 0], ["O", "8j", 0.0183, 0.1653, 0], ["O", "8j", 0.1038, 0.5789, 0], ["O", "16k", 0.1992, 0.3619, 0.1995]], "relaxed_in": "r²SCAN", "starting_structure": "a measured one from the Crystallography Open Database"}, "ground_state": {"method": "r²SCAN", "program": "our DFT code", "energy_above_hull_meV_per_atom": 13, "magnetic_order": "none"}, "notes_on_the_results": {"notes": ["The remaining notes are on the crystal's structure and ground state.", "The crystal lies 13 meV per atom above another structure of this formula, one built by analogy with a form of LiNb₃O₈, in space group P2_1/c."]}, "run_times": {"this_property": ["Our DFT code, r²SCAN single point with density of states (24 atoms, 5×5×5 k-mesh, 11×11×11 k-mesh for the density of states): 48 s on 16 vCPUs (AMD EPYC)."]}}